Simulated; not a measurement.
{"formula": "In4As3P", "space_group": "P-43m", "property": "core-level shift in X-ray photoemission", "of": {"line": "P 2p", "reference": "CoP, in space group 62"}, "method": {"name": "r²SCAN without spin–orbit coupling, with a core electron taken out of one atom in a supercell of 32 atoms, and the valence electrons relaxed (ΔSCF). Our own script subtracts the reference crystal's result", "program": "VASP 6.6.1, with our DFT code and pydefect 0.10.1 for a charged supercell's images", "known_error": "In our tests on 31 lines of mostly covalent crystals with a gap and no oxygen or halogen, it missed the measured shifts by 0.3 eV on average, usually too high, and by about 0.9 in diamond, AlN and ZnS, while in ionic oxides most shifts were about 1 eV too high."}, "notes": ["The hole leaves the supercell charged. The screening part includes a correction of +0.18 eV for its periodic images, with the electrons' permittivity of 12.1 that our DFT code gives in r²SCAN.", "Counted from the valence band's top, as the known error's measurements of such crystals are too, a shift tells as much of that top as of the atom's charge. Counted from the Fermi level, as most spectra are, the line would lie higher by up to that top's real distance from the conduction band. The top is r²SCAN's, whose error differs between kinds of state, so a small shift between two crystals with unlike tops may be the functional's.", "A positive shift is a higher binding energy than the reference's. The initial-state part is from the level's depth in the ground state, and the screening part is positive where the hole is screened less well than in the reference. Satellites, vibrations and surfaces are left out.", "The level's depth is from the crystal's own cell, and the screening part from two runs of the supercell with the same settings, with the hole and without. There the hole's atom is a species of its own, and the others may have softer PAW files.", "The reference was calculated at its measured structure."], "caution": "The crystal's structure or ground state is in some doubt; see the notes after the results.", "values": {"binding_energy_from_the_valence_band_top_eV": 127.79, "binding_energy_shift_eV": -1.71, "initial_state_part_eV": -1.92, "screening_part_eV": 0.21, "counted_from": "the valence band's top", "reference_counted_from": "the Fermi level"}, "structure": {"cell": {"a": 6.032}, "sites": [["In", "4e", 0.246, 0.246, 0.246], ["As", "3c", 0, 0.5, 0.5], ["P", "1a", 0, 0, 0]], "relaxed_in": "r²SCAN+rVV10", "starting_structure": "an ordered model of a disordered alloy, made by putting other elements into a structure from the Materials Project or the Crystallography Open Database and relaxing it with the learned potential PET-OMat"}, "ground_state": {"method": "r²SCAN+rVV10", "program": "our DFT code", "energy_above_hull_meV_per_atom": 3, "magnetic_order": "none"}, "notes_on_the_results": {"notes": ["The remaining notes are on the crystal's structure and ground state.", "In r²SCAN+rVV10, a gap as narrow as this crystal's is often half the real one, or less."]}, "run_times": {"this_property": ["Our DFT code, r²SCAN DFPT permittivity and Born charges with their ground state (8 atoms, 128 k-points, 686-point k-mesh for the density and further k-points of its own for the field's response): 25 s on 16 vCPUs (AMD EPYC).", "pydefect, image-charge correction: 1 s on 4 vCPUs (AMD EPYC).", "Its runs, timed or not, include those on its reference."]}}